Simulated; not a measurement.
{"formula": "Ni3VTe2Se2", "space_group": "Cmm2", "property": "plasma frequency and Fermi velocity", "method": {"name": "r²SCAN", "program": "The DFT code and BoltzTraP2 26.3.1", "known_error": "In our tests on 28 metals, its plasma frequencies missed the measured ones by 13% in the median and were mostly too high, most of all in the magnets Fe and FeSn, at 1.7 and 2.6 times the measured."}, "notes": ["BoltzTraP2 interpolated the bands from 1341 irreducible k-points. The sums over the Fermi surface are at 300 K, without spin–orbit coupling. The plasma frequency is Drude's, unscreened. All electrons are taken to have one mean free path λ, which isn't calculated. Correlations that make electrons heavier are left out.", "These are the figures of the magnetic order that is given, and can change much with that order.", "The remaining notes are on the crystal's structure and ground state.", "Without a U, r²SCAN can turn an insulating sulfide or selenide with moments into a metal, as r²SCAN did GaV₄S₈ in our tests, though most such metals had no gap in HSE06 either.", "r²SCAN can give a metal moments that are too large, or that the real one lacks, and can choose the wrong order."], "structure": {"cell": {"a": 7.87, "b": 7.894, "c": 5.569}, "sites": [["Ni", "2a", 0, 0, 0], ["Ni", "4c", 0.25, 0.25, 0.4735], ["V", "2a", 0, 0, 0.4885], ["Te", "4e", 0, 0.2641, 0.7519], ["Se", "4d", 0.2425, 0, 0.2449]], "relaxed_in": "r²SCAN", "starting_structure": "a calculated one from the Open Quantum Materials Database"}, "values": {"plasma_frequency_eV": 1.94, "rms_fermi_velocity_1e5_m_per_s": 2.47, "resistivity_times_mean_free_path_1e-16_ohm_m2": 35.6, "lowest_plasma_frequency_eV": 1.89, "highest_plasma_frequency_eV": 2.04, "resistivity_times_mean_free_path_along_best_axis_1e-16_ohm_m2": 34.0, "resistivity_times_mean_free_path_along_worst_axis_1e-16_ohm_m2": 36.9, "spin_polarisation_of_current_percent": -17}, "ground_state": {"method": "r²SCAN", "program": "dft", "energy_above_hull_meV_per_atom": 74, "magnetic_order": "ferromagnetic"}, "notes_on_the_results": {"notes": ["The plasma frequency is 2.04 eV along b, 1.91 along c and 1.89 along a, with a root mean square of 1.94.", "The resistivity times λ is 34.0 × 10⁻¹⁶ Ω m² along b, 36.0 along a and 36.9 along c, with a harmonic mean of 35.6.", "The mean plasma frequency is 1.25 eV for the majority spin and 1.49 eV for the minority spin, which add in squares. In these sums the two spins have 0.18 and 0.34 states per eV and atom, with root-mean-square velocities of 2.70 and 2.33 × 10⁵ m/s. With one relaxation time, the current's spin polarisation is 17%, in favour of the minority spin."]}, "run_times": {"this_property": ["r²SCAN single point with band energies, 8 runs (8 atoms, 600 k-points, spin-polarised): from 31 s (bands at 80 k-points) to 66 s (bands at 670 k-points) on 16 vCPUs (AMD EPYC), summing to 7.1 min.", "BoltzTraP2, band interpolation and Boltzmann transport, 4 runs (8 atoms, 9 bands): from 6 s (505 irreducible k-points) to 13 s (1,341 irreducible k-points) on 4 vCPUs (Intel Xeon), summing to 34 s.", "Together these used 1.9 vCPU-hours."]}}